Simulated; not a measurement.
{"formula": "GeS", "space_group": "P2_1/m", "property": "point defect", "of": {"defect": "interstitial Ge"}, "method": {"name": "r²SCAN+rVV10 supercell at one k-point, searched from several starting structures in PBEsol, corrected for its size, and set against HSE06's band edges", "program": "VASP 6.6.1, with our DFT code for the band edges and the permittivity, and pydefect 0.10.1 for the correction"}, "notes": ["Charges from +4 to −2 were calculated, in a supercell of 48 atoms whose images lie 10.6 Å apart. There, at one mean-value k-point, away from Γ, VASP relaxed 32 defect structures with PBEsol, and then, with r²SCAN+rVV10, the best at each charge that the defect held. A relaxation stops, often at its first step in the second functional, once it is predicted to gain under 4 meV more in the first or 8 meV in the second, and that gain is counted. One that runs out of steps may have up to 50 meV left. The size correction (after Kumagai and Oba) uses a static permittivity of 10 to 40 by axis.", "Each charge's spin was chosen at a k-point that splits degenerate levels, and in PBEsol unless another came close there, so a higher one may be the true one. Only the nearest neighbours are listed, so longer bonds may be left out."], "caution": "Some of these results are doubtful; see the notes after them.", "structure": {"cell": {"a": 4.495, "b": 3.636, "c": 5.639, "beta": 110.66}, "sites": [["Ge", "2e", 0.2421, 0.25, 0.389], ["S", "2e", 0.1326, 0.25, 0.7771]], "relaxed_in": "r²SCAN+rVV10", "starting_structure": "a calculated one from the Alexandria database"}, "values": {"stable_charges": null, "transition_levels": null, "formation_energy_with_fermi_level_at_valence_band_top_eV": null, "formation_energy_with_fermi_level_in_mid_gap_eV": null}, "ground_state": {"method": "r²SCAN+rVV10", "program": "our DFT code", "energy_above_hull_meV_per_atom": 50, "magnetic_order": "none"}, "notes_on_the_results": {"notes": ["The perfect crystal gains by a distortion that a defect or a carrier set off in another calculation, so it is probably unstable at 0 K, and these numbers are for the undistorted form.", "The band edges are HSE06's, by our DFT code, 0.5 eV apart. Aligned by the mean electrostatic potential, HSE06's valence-band top lies 0.11 eV below r²SCAN+rVV10's, and its conduction-band bottom 0.18 eV above r²SCAN+rVV10's, whose gap is 0.18 eV with the supercell's settings. Unless it is said below, a deep level stays put while those edges move, so its depth changes by that edge's shift.", "The defect's levels aren't settled, since at a charge of +4 the whole cell rearranged. Started from the same rearrangement, the perfect supercell gains nothing that matters in PBEsol, so the rearrangement is the defect's own, and reaches too far for this cell.", "The study goes on without counting those runs of the defect, so none of the numbers below is settled. As the Fermi level rises through the gap, the defect's charge goes from +2 to +1, then −1. (+2/+1) lies 0.05 eV above the valence-band top and 0.41 eV below the conduction-band bottom. (+1/−1) lies 0.41 eV above the valence-band top and 0.05 eV below the conduction-band bottom. It takes more than one electron at once, but there the charge 0 lies 0.01 eV higher, so near that a negative U isn't shown.", "At a charge of +2, it has 3 S at 2.31 to 2.71 Å and 2 Ge at 2.68 to 2.78 Å, and one Ge atom has moved 0.9 Å away from it. At a charge of +1, with one unpaired electron and 59% of the atoms' spin on two Ge, it has 1 S at 2.30 Å and 3 Ge at 2.62 to 2.70 Å. At a charge of −1, with one unpaired electron and 35% of the atoms' spin on one Ge, it has 1 S at 2.24 Å and 2 Ge at 2.49 Å, and one S atom has moved 1.1 Å away from it.", "Formation energy, not settled: 2.37 eV with the Fermi level in mid-gap (2.09 eV at the valence-band top and 2.50 eV at the conduction-band bottom), under the conditions of growth that favour the defect most, with a chemical potential, counted from the element at 0 K, of 0.00 eV for Ge, in equilibrium with elemental Ge. These energies put the crystal 50 meV per atom above its competing phases of other formulas, so it is taken as level with them, which narrows the chemical potentials' range or fixes them.", "At a charge of +4 at least one starting structure didn't settle, or rearranged the whole cell, and is left out. That near the valence-band top, and at so high a charge, (+2/+1) may not lie in the gap at all, given the error of the correction for the cell's size.", "These further numbers aren't settled. Another state at a charge of +4 isn't counted, since the whole cell rearranged. If it is counted, then by r²SCAN+rVV10's own states, at +4, +3, +2, +1, 0, −1 and −2, the uncounted state at a charge of +4 misses being stable by 0.46 eV.", "The remaining notes are on the crystal's structure and ground state.", "Another structure of this formula, a measured one (COD 2107064) in space group Pnma, whose strongest bonds, judged by their lengths, form layers, lies 30 meV per atom below the crystal.", "In r²SCAN+rVV10, a gap as narrow as this crystal's is often half the real one, or less."], "on_the_method": {"known_error": "This sort of defect wasn't checked systematically, but donors' levels deeper than 0.1 eV were 0.4 eV from measured ones on average, and anion vacancies' 0.6 eV; formation energies were 0.5 eV off for Schottky and Frenkel pairs, nearly all in halides, and a like calculation of neutral oxygen vacancies was 0.8 eV off."}}, "run_times": {"this_property": ["Our DFT code, r²SCAN single point, 2 runs (4 atoms): 4 s (96 k-points) and 8 s (420 k-points) on 4 vCPUs (AMD EPYC).", "Our DFT code, r²SCAN single point with band energies, 4 runs (4 atoms, 270 k-points): from 5 s (bands at 20 k-points) to 10 s (bands at 390 k-points) on 4 vCPUs (AMD EPYC), summing to 29 s.", "Our DFT code, HSE06 single point with band energies, 3 runs (4 atoms, 180 k-points): from 54 s (bands at 5 k-points) to 69 s (bands at 10 k-points) on 16 vCPUs (AMD EPYC), summing to 3.0 min.", "Our DFT code, r²SCAN single point with band energies (4 atoms, 200 k-points, bands at 4 k-points): 6 s on 4 vCPUs (AMD EPYC).", "Our DFT code, r²SCAN DFPT Γ-point phonons, permittivity and Born charges with their ground state (4 atoms, 420 k-points, further k-points of its own for the field's response): 32 s on 16 vCPUs (AMD EPYC).", "pydefect, finite-size charge corrections, 32 runs: 2 s each on 4 vCPUs (Intel Xeon), summing to 64 s.", "Its runs, timed or not, include those on the perfect crystal, and any on an element, but not those behind its hull of competing phases."]}}